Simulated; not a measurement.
{"formula": "RbMnOSe", "space_group": "Pmmn", "property": "plasma frequency and Fermi velocity", "method": {"name": "r²SCAN", "program": "The DFT code and BoltzTraP2 26.3.1", "known_error": "In our tests on 28 metals, its plasma frequencies missed the measured ones by 13% in the median and were mostly too high, most of all in the magnets Fe and FeSn, at 1.7 and 2.6 times the measured."}, "notes": ["BoltzTraP2 interpolated the bands from 1183 irreducible k-points. The sums over the Fermi surface are at 300 K, without spin–orbit coupling. The plasma frequency is Drude's, unscreened. All electrons are taken to have one mean free path λ, which isn't calculated. Correlations that make electrons heavier are left out.", "These are the figures of the magnetic order that is given, and can change much with that order.", "The remaining notes are on the crystal's structure and ground state.", "Without a U, r²SCAN can turn an insulating sulfide or selenide with moments into a metal, as r²SCAN did GaV₄S₈ in our tests, though most such metals had no gap in HSE06 either.", "r²SCAN can give a metal moments that are too large, or that the real one lacks, and can choose the wrong order."], "caution": "Some of these results are doubtful; see the notes after them.", "values": {"plasma_frequency_eV": 3.77, "rms_fermi_velocity_1e5_m_per_s": 9.89, "resistivity_times_mean_free_path_1e-16_ohm_m2": 37.3, "lowest_plasma_frequency_eV": 0.13, "highest_plasma_frequency_eV": 6.21, "resistivity_times_mean_free_path_along_best_axis_1e-16_ohm_m2": 15.3, "resistivity_times_mean_free_path_along_worst_axis_1e-16_ohm_m2": null}, "structure": {"origin_choice": 2, "cell": {"a": 5.635, "b": 5.8, "c": 10.985}, "sites": [["Rb", "2a", 0.25, 0.25, 0.0698], ["Rb", "2b", 0.25, 0.75, 0.27], ["Mn", "4e", 0.25, 0.0007, 0.5473], ["O", "4f", 0.5019, 0.25, 0.5037], ["Se", "4e", 0.25, 0.511, 0.7897]], "relaxed_in": "r²SCAN", "starting_structure": "a calculated one from the Open Quantum Materials Database"}, "ground_state": {"method": "r²SCAN", "program": "dft", "energy_above_hull_meV_per_atom": 176, "magnetic_order": "antiferromagnetic"}, "notes_on_the_results": {"notes": ["The plasma frequency is 6.21 eV along b, 2.04 along a and 0.13 along c, with a root mean square of 3.77. On their own k-mesh, these sums have 0.12 states per eV and atom at the Fermi level.", "The resistivity times λ is 15.3 × 10⁻¹⁶ Ω m² along b, 66.8 along a and 22000 along c, with a harmonic mean of 37.3. A product of over 999 isn't given as a value, since it is only rough, and the k-mesh's noise can make it far too low.", "A plasma frequency under 0.2 eV may be mostly the k-mesh's noise.", "The remaining notes are on the crystal's structure and ground state.", "The crystal's relaxation began in space group P2_1/m with 16 atoms in the primitive cell, and ended within 0.03 Å of the higher symmetry of space group Pmmn."]}, "run_times": {"this_property": ["r²SCAN single point with band energies, 8 runs (16 atoms, 280 k-points, spin-polarised): from 94 s (bands at 436 k-points) to 4.2 min (bands at 320 k-points) on 16 vCPUs, summing to 25 min.", "BoltzTraP2, band interpolation and Boltzmann transport, 4 runs (16 atoms, 8 bands): from 6 s (65 irreducible k-points) to 9 s (1,183 irreducible k-points) on 4 vCPUs (AMD EPYC), summing to 28 s.", "Together these used 6.6 vCPU-hours."]}}